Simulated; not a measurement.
{"formula": "InSbSe2", "space_group": "R-3m", "property": "Mössbauer parameters", "of": {"nucleus": "121Sb"}, "method": {"name": "r²SCAN+rVV10", "program": "dft", "known_error": "In our tests its isomer shifts missed 16 measured ones by 0.5 mm/s on average, and its quadrupole couplings missed 83 measured ones of various elements, three of them Sb's, by 10% in the median."}, "notes": ["The parameters are for atoms at rest. Velocities are for the γ ray of 37.13 keV. The coupling is eQVzz, for the ground level's tabulated quadrupole moment Q of −543 mb (Stone, IAEA, INDC(NDS)-0833, 2021).", "The isomer shift is against InSb, from the density at the nucleus by a straight line that is fitted to the measured shifts of 16 sites. In our tests that line put InSb itself at +0.47 mm/s, and not at zero. How well it ranks similar crystals hasn't been tested.", "Spin–orbit coupling is left out, which can move the gradients at and beside In and Sb. In our tests it moved some heavy elements' by next to nothing, and Bi's in Bi₂Se₃ by over half."], "structure": {"cell": {"a": 4.182, "c": 21.112}, "sites": [["In", "3a", 0, 0, 0], ["Sb", "3b", 0, 0, 0.5], ["Se", "6c", 0, 0, 0.2445]], "relaxed_in": "r²SCAN+rVV10", "starting_structure": "a calculated one from the Alexandria database"}, "values": {"sites": {"Sb": {"isomer_shift_mm_per_s": -7.14, "quadrupole_coupling_mm_per_s": 0.76, "Vzz_1e21_V_per_m2": -1.74, "asymmetry": 0, "Vzz_axis": "along c"}}}, "ground_state": {"method": "r²SCAN+rVV10", "program": "dft", "energy_above_hull_meV_per_atom": 162, "magnetic_order": "none"}, "notes_on_the_results": {"notes": ["By Löwdin's projections, Sb's valence shell holds 1.93 s and 2.53 p electrons, of which the p orbital along the axis of Vzz holds 0.84 electrons, and the two across it 0.84 each on average. These counts move charge from anions to cations, so they compare only between sites with like neighbours, and to about 0.03 electron. In our tests an imbalance of under 0.2 electron followed the gradient poorly. In a few test crystals an s electron was worth about −19 mm/s of shift, and a p electron +1."]}, "run_times": {"this_property": ["r²SCAN+rVV10 single point with electric field gradients, 2 runs (4 atoms): 11 s (4,000 k-points) and 16 s (10,800 k-points) on 16 vCPUs (AMD EPYC).", "r²SCAN+rVV10 single point (4 atoms, 2,048 k-points): 32 s on 4 vCPUs (AMD EPYC).", "Together these used 9.3 vCPU-minutes."]}}